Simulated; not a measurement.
{"formula": "CaSi2B2O8", "space_group": "P-1", "property": "band gap", "method": {"name": "HSE06, without phonons or spin–orbit coupling, but for the values that name the coupling", "program": "dft"}, "notes": ["HSE06's band edges were sought on its k-mesh, at points where the ground state's bands lie at or near their edges, and where its own levels pointed to a narrower gap. So a place that symmetry doesn't fix is usually taken from those bands, and is only rough.", "Coordinates of k are in the reciprocal axes of the conventional cell."], "values": {"band_gap_eV": 8.03, "gap_type": "indirect", "valence_top_at": "zone-boundary point k = (0.5, −0.5, 0)", "conduction_bottom_at": "zone-boundary point k = (0.5, 0, −0.5)", "least_direct_gap_eV": 8.4, "least_direct_gap_at": "near k = (0.45, 0.05, −0.51)", "band_gap_with_spin_orbit_eV": 8.03}, "structure": {"cell": {"a": 5.65, "b": 5.676, "c": 7.011, "alpha": 104.13, "beta": 90.91, "gamma": 95.82}, "sites": [["Ca", "2i", 0.0822, 0.3171, 0.2211], ["Si", "2i", 0.3152, 0.8254, 0.5109], ["Si", "2i", 0.4344, 0.9054, 0.1564], ["B", "2i", 0.0576, 0.2036, 0.7691], ["B", "2i", 0.3829, 0.5268, 0.7759], ["O", "2i", 0.0406, 0.7621, 0.4113], ["O", "2i", 0.1295, 0.8798, 0.109], ["O", "2i", 0.1906, 0.4353, 0.8792], ["O", "2i", 0.2422, 0.0202, 0.7376], ["O", "2i", 0.3014, 0.5797, 0.6021], ["O", "2i", 0.3873, 0.074, 0.3947], ["O", "2i", 0.4276, 0.6434, 0.2571], ["O", "2i", 0.4897, 0.2103, 0.0829]], "relaxed_in": "r²SCAN", "starting_structure": "a calculated one from the Materials Cloud three-dimensional crystals database, as copied in the data set Massive Atomic Diversity"}, "ground_state": {"method": "r²SCAN", "program": "dft", "energy_above_hull_meV_per_atom": 159, "band_gap_eV": 6.74, "magnetic_order": "none"}, "notes_on_the_results": {"notes": ["Spin–orbit coupling doesn't change the gap in r²SCAN on this structure, and so is taken not to change HSE06's.", "The remaining notes are on the crystal's structure and ground state.", "The crystal lies 159 meV per atom above another structure of this formula, a measured one (COD 9011472) in space group Pnma."], "on_the_method": {"known_error": "In our tests on 19 crystals other than halides to which it gave over 6 eV, HSE06 missed the measured gap, mostly an edge of absorption, by 0.65 eV on average, and was usually too narrow."}}, "run_times": {"this_property": ["HSE06 single point with band energies (26 atoms, 30 k-points, bands at 8 k-points): 31 s on 16 vCPUs (AMD EPYC).", "r²SCAN+SOC single point with band energies (26 atoms, 48 k-points, with a search for the band edges over many further k-points): 21 s on 16 vCPUs (AMD EPYC).", "Together these used 14 vCPU-minutes.", "Of these, the runs added for a study of the band edges with spin–orbit coupling (methods run: r²SCAN+SOC) used 5.6 vCPU-minutes.", "A calculation may also rest on runs that weren't added for it."]}}